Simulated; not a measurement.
{"film": "amorphous In–Ga oxide (In:Ga = 2:1)", "defect": "an oxygen vacancy", "method": "Plane-wave PAW DFT in VASP 6.6.1, with the potentials In_d, Ga_d_GW, Zn, O and H, at 450 eV, in a periodic amorphous cell of about 72 metal atoms, made self-consistent at the one k-point (¼, ¼, ¼). Each run begins with a rough one in PBEsol, which in a charged cell gives a BRMIX warning, as it starts from neutral atoms. Every run is a single point at a structure that r²SCAN relaxed in our DFT code, in a cell that a learned potential had quenched. A defect's structure is a minimum from a search about one site. It needn't be the lowest there, nor its charge the stable one. The cell has one defect for about 100 O, and a uniform background cancels any charge. Its O are matched to the perfect film's by the least movement, which also names any vacant site, and a distance from the defect is from the nearest of that site and its H. r²SCAN and LAK are meta-GGAs, and HSE06 is a screened hybrid. A hyperfine coupling, as ESR or ENDOR sees it, is between the cell's one unpaired electron and a nucleus, with the atoms at rest, scalar relativity and no spin–orbit coupling. It has an isotropic (Fermi contact) part and a dipolar one, and its principal values include both. The core's polarisation is included for O, and left out for the metals. The nuclear g-factors are 5.586 for ¹H, −0.758 for ¹⁷O, 1.231 for ¹¹⁵In, 1.344 for ⁶⁹Ga and 0.350 for ⁶⁷Zn, from PySCF's table. An atom's spin is that within its own sphere, so the atoms' spins add up to less than one, and H's small sphere holds only about 37% of a neutral H atom's. The spread is the share of the atoms over which the spin lies, by the participation ratio of their spins' sizes. The pattern's standard deviation is that in field of all the ESR lines together, resolved splittings included, from the couplings of all the cell's In, Ga and H, taken as those isotopes, over all directions, at a g of 2 and in a much greater field. It isn't one line's width, and where one nucleus gives most of it, ESR may see separate lines. In, Ga and Zn count as bonded to O within 2.65, 2.35 and 2.5 Å, and to H within 2.45, 2.2 and 2.25, and H to O within 1.3.", "film's_making": "The film is modelled by 8 cubic, periodic and stoichiometric cells of 180 atoms, with no surface and no hydrogen of their own. A learned potential cooled each from a melt, at 10 K/ps from 1,900 to 700 K, at no pressure. r²SCAN relaxed the cells to zero pressure, though a cube keeps a shear stress of about 1 GPa, and aged them: it put a vacancy (neutral, and +2) or a proton at each O, or a hydride beside each metal atom, relaxed, undid that and relaxed again, and kept any form that was over 0.04 eV lower with no O–O or metal–metal bond. A wider search can still find lower ones. A sputtered or ALD film isn't made so, and its structure may differ.", "known_errors": "Such a form is almost never the stable one, and many sites have none. Of about 2,100, 99% lay over the mean of the two neighbouring charges in HSE06, and a neutral H atom by 1.7 to 3.2 eV. In eight small radicals in r²SCAN, each element's largest principal values were on average within 3% of those of PySCF with all electrons. In another, whose spin lies in a p orbital of O, r²SCAN's isotropic part there was 50% too large, and HSE06's 4%. At a Zn with spin in its d shell, the core's term that is left out can exceed the isotropic coupling. In six defects' cells in r²SCAN, four k-points moved the largest isotropic coupling by at most 3%, though in three the gap closed, so a larger cell, which wasn't tried, might not hold the electron so. LAK's and HSE06's values are at r²SCAN's structure, and would differ at their own. No second code has repeated a film.", "lab_check": "Against the largest principal values at ten nuclei, of interstitial Zn in ZnSe, H in CaF₂, muonium in MgO and the radicals ZnH, GaO and InO, HSE06's median miss was 5%, with eight within 30%, which passes our bars of 15% and three quarters. r²SCAN's was 5%, and LAK's 6%. But the only Ga and In among them, in GaO and InO, were 46 and 68% too small in HSE06, 30 and 44% in r²SCAN, and 10 and 12% in LAK. We found no measured coupling of a vacancy, or in a film.", "series": "Hyperfine couplings: oxygen vacancies in amorphous In–Ga oxide (In:Ga = 2:1)", "cell": {"name": "cell 7, site 137", "atoms_with_no_defect": "In48 Ga24 O108", "side_Å": 13.21, "film's_density_g/cm³": 6.44}, "charge": "+1", "metals_about_the_vacant_site_in_the_perfect_film": "In4", "atoms_within_4_Å_of_the_defect_or_described_below,_by_their_numbers_in_this_cell,_xyz_in_Å": "the vacant site: 0.00 0.00 0.00; In 11: -1.46 1.07 0.55; In 24: 0.67 -1.16 -1.65; O 123: 1.80 0.21 1.29; In 27: 1.60 1.69 -0.20; In 16: 0.73 -1.65 1.70; O 139: -0.09 2.59 0.65; O 156: -1.88 -1.90 0.23; O 93: 0.68 -2.66 -0.21; O 136: -2.37 0.40 -1.38; O 149: 2.54 0.16 -1.49; O 111: -2.21 -0.07 2.17; O 74: -1.38 -1.91 -2.44; Ga 51: -2.81 -1.47 -1.26; O 100: 0.40 -0.01 -3.40; O 126: 1.47 2.60 -2.17; In 20: -1.58 0.56 -3.33; O 178: -0.72 -2.91 2.38; O 112: 0.83 -0.81 3.68; O 81: -0.39 1.85 3.37; Ga 68: 3.49 -0.64 1.70; O 119: 2.69 -2.30 1.75; In 37: -1.09 -3.89 0.02", "about_this_form": ["A wider search in r²SCAN has since found a lower form at this site and charge.", "In r²SCAN this form's highest filled level lies over the conduction edge or within 0.6 eV of it, so in a larger cell the band may take its electrons."], "electrons": "one more than O²⁻, OH⁻, H⁻ and H₂ need", "spin's_spread": {"r²SCAN": 0.102, "LAK": 0.088, "HSE06": 0.083}, "atom_with_the_most_spin_in_its_sphere": {"r²SCAN": "In 11", "LAK": "In 11", "HSE06": "In 11"}, "nuclei,_which_are_any_H_and_the_atoms_with_the_most_spin_or_contact_density": [{"nucleus": "¹¹⁵In of atom 11", "neighbours": "O at 2.05, 2.12, 2.15 and 2.24 Å; nearest metal Ga at 3.06 Å", "from_the_defect_Å": 1.89, "in_the_perfect_film": "O at 2.09, 2.12, 2.13, 2.18 and 2.21 Å; nearest metal Ga at 3.02 Å", "moved_from_there_Å": 0.61, "spin_in_s,_p_and_d": {"r²SCAN": "0.048 0.025 0.006", "LAK": "0.049 0.028 0.006", "HSE06": "0.054 0.026 0.007"}, "isotropic_coupling_MHz": {"r²SCAN": 1480, "LAK": 1427, "HSE06": 1541}, "principal_values_MHz": {"r²SCAN": [1447, 1448, 1544], "LAK": [1389, 1390, 1503], "HSE06": [1505, 1506, 1613]}}, {"nucleus": "¹⁷O of atom 139", "neighbours_(and_how_many_O_each_metal_has)": "Ga at 2.02 Å (5 O), In at 2.05 Å (4 O), In at 2.10 Å (5 O)", "from_the_defect_Å": 2.67, "in_the_perfect_film": "Ga at 1.95 Å (5 O), In at 2.09 Å (5 O), In at 2.13 Å (6 O)", "moved_from_there_Å": 0.39, "spin_in_s,_p_and_d": {"r²SCAN": "0.006 0.066 0.000", "LAK": "0.007 0.071 0.000", "HSE06": "0.007 0.070 0.000"}, "isotropic_coupling_MHz": {"r²SCAN": -58.2, "LAK": -61.7, "HSE06": -60.5}, "principal_values_MHz": {"r²SCAN": [-44.9, -45.2, -84.5], "LAK": [-48.8, -48.9, -87.3], "HSE06": [-46.1, -46.3, -89.2]}}, {"nucleus": "¹¹⁵In of atom 24", "neighbours": "O at 2.08, 2.11, 2.14, 2.29 and 2.31 Å; nearest metal In at 3.06 Å", "from_the_defect_Å": 2.13, "in_the_perfect_film": "O at 2.10, 2.11, 2.15, 2.22, 2.25 and 2.35 Å; nearest metal In at 3.07 Å", "moved_from_there_Å": 0.09, "spin_in_s,_p_and_d": {"r²SCAN": "0.032 0.026 0.008", "LAK": "0.032 0.029 0.009", "HSE06": "0.036 0.027 0.009"}, "isotropic_coupling_MHz": {"r²SCAN": 962, "LAK": 930, "HSE06": 1012}, "principal_values_MHz": {"r²SCAN": [928, 932, 1026], "LAK": [892, 894, 1005], "HSE06": [975, 977, 1082]}}, {"nucleus": "¹⁷O of atom 93", "neighbours_(and_how_many_O_each_metal_has)": "In at 2.08 Å (5 O), In at 2.16 Å (5 O), In at 2.17 Å (7 O), In at 2.38 Å (7 O)", "from_the_defect_Å": 2.75, "in_the_perfect_film": "In at 2.09 Å (6 O), In at 2.11 Å (6 O), In at 2.24 Å (6 O), In at 2.29 Å (7 O)", "moved_from_there_Å": 0.15, "spin_in_s,_p_and_d": {"r²SCAN": "0.004 0.032 0.000", "LAK": "0.004 0.036 0.000", "HSE06": "0.004 0.032 0.000"}, "isotropic_coupling_MHz": {"r²SCAN": -35.4, "LAK": -35.5, "HSE06": -38.5}, "principal_values_MHz": {"r²SCAN": [-28.8, -29.2, -48.1], "LAK": [-28.8, -29.1, -48.8], "HSE06": [-31.6, -31.8, -52.2]}}, {"nucleus": "¹¹⁵In of atom 27", "neighbours": "O at 2.09, 2.10, 2.11, 2.17 and 2.21 Å; nearest metal Ga at 3.07 Å", "from_the_defect_Å": 2.34, "in_the_perfect_film": "O at 2.07, 2.13, 2.16, 2.17, 2.21 and 2.26 Å; nearest metal Ga at 3.06 Å", "moved_from_there_Å": 0.1, "spin_in_s,_p_and_d": {"r²SCAN": "0.009 0.003 0.004", "LAK": "0.008 0.002 0.004", "HSE06": "0.011 0.004 0.004"}, "isotropic_coupling_MHz": {"r²SCAN": 286, "LAK": 222, "HSE06": 319}, "principal_values_MHz": {"r²SCAN": [276, 278, 304], "LAK": [210, 212, 244], "HSE06": [307, 309, 340]}}, {"nucleus": "¹¹⁵In of atom 37", "neighbours": "O at 2.15, 2.17, 2.21, 2.30, 2.42, 2.46 and 2.58 Å; nearest metal In at 3.08 Å", "from_the_defect_Å": 4.04, "in_the_perfect_film": "O at 2.06, 2.09, 2.20, 2.22, 2.30 and 2.64 Å; nearest metal Ga at 3.09 Å", "moved_from_there_Å": 0.28, "spin_in_s,_p_and_d": {"r²SCAN": "0.006 0.000 0.000", "LAK": "0.005 0.000 0.000", "HSE06": "0.006 0.000 0.000"}, "isotropic_coupling_MHz": {"r²SCAN": 184, "LAK": 142, "HSE06": 174}, "principal_values_MHz": {"r²SCAN": [183, 184, 184], "LAK": [141, 142, 142], "HSE06": [173, 174, 175]}}], "ESR_pattern's_standard_deviation_mT": {"whole": {"r²SCAN": 186.8, "LAK": 178.2, "HSE06": 194.6}, "without_the_nucleus_that_adds_most": {"r²SCAN": 108.6, "LAK": 101.4, "HSE06": 113.3}}, "run_times": ["r²SCAN single point with spin, and hyperfine couplings, in VASP (179 atoms): 1,854 s on 16 vCPUs (AMD EPYC).", "LAK single point with spin, and hyperfine couplings, in VASP (179 atoms): 3,491 s on 16 vCPUs (AMD EPYC).", "HSE06 single point with spin, and hyperfine couplings, in VASP (179 atoms): 2,300 s on 32 vCPUs (Intel Xeon)."]}